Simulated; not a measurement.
{"material": "MoSi₂ on BP(001)", "family": "semiconductors under one contact", "design": {"semiconductor": "BP", "face": "(001)", "contact": "MoSi2"}, "name": "MoSi₂ on BP(001)", "semiconductor": "BP", "semiconductor_face": "(001)", "contact": "MoSi2", "contact_structure": "MoSi₂ type", "contact_space_group": "I4/mmm", "spin": "none, so any magnetic order is left out", "terminating_element": null, "segregated_element": null, "method": "Periodic cells of alternating semiconductor and contact, each with two interfaces and its own orientation of the contact, which takes the strain. The learned potential PET-MAD chose each cell's endings and arrangement. Our DFT code then relaxed all but the semiconductor's middle in r²SCAN (PAW, 480 eV). A barrier joins r²SCAN's Fermi level to the bulk's HSE06 band edges through the electrostatic potential in that middle, with spin–orbit coupling in the valence edge. It and the interface energy are means of the cell's two interfaces. The interface energy is against the bulk semiconductor and the strained contact, whose strain energy is the learned potential's, at the chemical potentials given, which are in the middle of any range that is left free, and against the pure element for any added atoms. That with no reservoir has each cell at the potentials that favour it least, of those that the two crystals allow. A relaxation has settled once its forces are under 0.12 eV/Å and the next step promises under 0.03 eV, or once they are under 0.35 eV/Å and two steps have gained under 0.03 eV.", "check_against_measurements": {"summary": "The calculated electron barriers were compared with 84 published values, for cleanly laid metals and a few silicides on 16 semiconductors, and their difference between two semiconductors under one contact was 0.42 eV off (root mean square), or 0.38 eV without two partly finished cases. Diamond, SiC, GaN and ZnO were then set aside, as their barriers had been 0.6 to 1.2 eV off in separate checks of changing the contact, and on the other eleven it was 0.30 eV off, against 0.58 eV for predicting none, with barriers that were 0.16 eV too low on average, and nearly 0.4 eV on ZnS, ZnTe and CdTe. The difference between two contacts on one III–V crystal was worse than predicting none, and so was that between two nitrides or other such compounds on Si or Ge. On Ge, counting a later comparison, six of the seven contacts that were calculated under 0.35 eV measure 0.49 to 0.60. The ordered alloys, InAs, GaSb, AlSb, AlP, BP, BAs, BeTe, CdSe, the polar faces of CdS, compound contacts on any of these but Si and Ge, hole barriers, interface energies and the effect of changing the face are unchecked.", "properties": {"electron barrier": {"bar": "missed, with an error in a change of 0.42 eV, against a bar of 0.40 and 1.50 for predicting no change, once two partly finished cases are counted", "least_change_taken_as_resolved": "0.45 eV"}}, "failed": {"a barrier's change between two contacts on one III–V crystal": "an error in a change of 0.22 eV, against a bar of 0.40 and 0.17 for predicting no change", "a barrier's change between two nitrides or other such compounds on Si or Ge": "an error in a change of 0.36 eV, against a bar of 0.40 and 0.26 for predicting no change"}}, "notes": ["every interface is clean and at 0 K; the search lets the outer 3 to 4 Å of each crystal mix, which for a reactive metal can take up most or all of the contact, as that may be only 11 Å thick", "the search is short and can miss the lowest arrangement, and the barriers have no image lowering or band bending", "the k-mesh is shifted to leave out the zone's centre, so states at a band's very edge aren't sampled; a negative barrier means that the Fermi level lies in the band, and its size is rough", "VASP supplied the band edges' small steps from the k-mesh to the true extrema, and the spin–orbit shift"], "caution": "Some of these results are doubtful; see the notes after them.", "electron_barrier_eV": 1.53, "hole_barrier_eV": 0.42, "hse06_band_gap_eV": 1.95, "interface_energy_J_per_m2": 1.64, "interface_energy_with_no_reservoir_J_per_m2": 2.37, "values_are": "means over the cells", "cells_without_a_result": 0, "barrier_standard_error_eV": 0.11, "barrier_standard_error_is": "from these cells' scatter", "chemical_potentials_against_the_elements_eV": {"B": -0.48, "P": -0.48, "Mo": -0.71, "Si": -0.35}, "cells": [{"contact_face": "(001)", "contact_strains_percent": [0.1, 0.1], "area_angstrom2": 41.1, "formula": "B36Mo16P40Si24", "electron_barrier_eV": 1.64, "hole_barrier_eV": 0.31, "interface_energy_J_per_m2": 1.49, "k_mesh": [4, 4, 1], "largest_force_eV_per_angstrom": 0.076, "relaxation_settled": true, "thickest_mixed_layer_angstrom": 0.0, "contact_atoms": 40, "contact_atoms_over_3.6_angstrom_from_the_semiconductors": 24, "structure_from_the_learned_potential": {"lattice_angstrom": [[6.409, 0.0, 0.0], [0.0, 6.409, 0.0], [1.577, -1.614, 35.792]], "species": ["Si", "Si", "Si", "Si", "Si", "Si", "Si", "Si", "Mo", "Mo", "Mo", "Mo", "P", "P", "P", "P", "B", "B", "B", "B", "P", "P", "P", "P", "B", "B", "B", "B", "P", "P", "P", "P", "B", "B", "B", "B", "P", "P", "P", "P", "B", "B", "B", "B", "P", "P", "P", "P", "B", "B", "B", "B", "P", "P", "P", "P", "B", "B", "B", "B", "P", "P", "P", "P", "B", "B", "B", "B", "P", "P", "P", "P", "B", "B", "B", "B", "P", "P", "P", "P", "B", "B", "B", "B", "P", "P", "P", "P", "Mo", "Mo", "Mo", "Mo", "Si", "Si", "Si", "Si", "Si", "Si", "Si", "Si", "Mo", "Mo", "Mo", "Mo", "Si", "Si", "Si", "Si", "Si", "Si", "Si", "Si", "Mo", "Mo", "Mo", "Mo"], "cartesian_positions_angstrom": [[4.822, 4.81, -14.654], [1.618, 1.606, -14.654], [4.822, 1.606, -14.654], [1.618, 4.81, -14.654], [0.015, 6.411, -13.269], [0.015, 3.206, -13.269], [3.22, 6.411, -13.269], [3.22, 3.206, -13.269], [4.821, 4.81, -12.091], [1.616, 4.81, -12.091], [1.616, 1.606, -12.091], [4.821, 1.605, -12.091], [4.81, 3.207, -10.23], [1.605, 6.412, -10.23], [4.809, 6.412, -10.23], [1.605, 3.207, -10.23], [3.206, 3.205, -9.085], [3.206, 6.41, -9.084], [6.411, 6.41, -9.084], [6.411, 3.206, -9.085], [3.207, 1.603, -7.947], [3.206, 4.807, -7.947], [0.002, 4.808, -7.948], [0.002, 1.604, -7.948], [1.604, 1.601, -6.806], [4.809, 4.806, -6.806], [4.809, 1.602, -6.806], [1.604, 4.807, -6.806], [1.604, -0.0, -5.672], [1.603, 3.204, -5.673], [4.808, -0.001, -5.673], [4.808, 3.204, -5.674], [3.206, 3.205, -4.535], [3.206, 0.0, -4.534], [6.41, 3.205, -4.535], [6.41, 0.0, -4.535], [3.205, 4.807, -3.399], [3.205, 1.602, -3.399], [6.409, 4.807, -3.399], [6.409, 1.602, -3.399], [4.807, 1.602, -2.266], [4.807, 4.807, -2.266], [1.602, 1.602, -2.266], [1.602, 4.807, -2.266], [4.807, 3.205, -1.133], [4.807, 0.0, -1.133], [1.602, 3.205, -1.133], [1.602, 0.0, -1.133], [0.0, 0.0, 0.0], [0.0, 3.205, 0.0], [3.205, 0.0, 0.0], [3.205, 3.205, 0.0], [0.0, 1.602, 1.133], [0.0, 4.807, 1.133], [3.205, 1.602, 1.133], [3.205, 4.807, 1.133], [1.602, 4.807, 2.266], [1.602, 1.602, 2.266], [4.807, 4.807, 2.266], [4.807, 1.602, 2.266], [1.602, 0.0, 3.399], [1.602, 3.205, 3.399], [4.807, 0.0, 3.399], [4.807, 3.205, 3.399], [3.204, 3.205, 4.535], [3.204, 0.0, 4.536], [-0.0, 3.205, 4.535], [-0.0, 0.0, 4.536], [3.203, 4.806, 5.673], [3.203, 1.602, 5.673], [-0.002, 4.806, 5.673], [-0.002, 1.602, 5.673], [4.805, 4.807, 6.807], [4.805, 1.602, 6.807], [1.601, 1.602, 6.806], [1.6, 4.806, 6.806], [4.805, 6.408, 7.949], [1.6, 6.408, 7.948], [1.6, 3.204, 7.948], [4.804, 3.204, 7.948], [3.202, 6.408, 9.085], [6.406, 3.204, 9.085], [6.407, 6.408, 9.085], [3.202, 3.203, 9.085], [6.405, 4.805, 10.231], [6.405, 1.601, 10.231], [3.201, 4.805, 10.231], [3.201, 1.601, 10.231], [4.803, 4.795, 12.092], [4.803, 1.59, 12.092], [1.599, 1.59, 12.091], [1.599, 4.795, 12.092], [3.2, 6.399, 13.268], [3.2, 3.194, 13.268], [6.405, 3.194, 13.268], [6.405, 6.399, 13.268], [4.799, 4.799, 14.656], [4.799, 1.594, 14.656], [1.594, 1.594, 14.656], [1.594, 4.799, 14.656], [6.402, 3.195, 15.966], [6.402, 6.399, 15.966], [3.197, 3.195, 15.966], [3.197, 6.399, 15.966], [1.594, 1.594, 17.236], [1.594, 4.798, 17.236], [4.799, 1.594, 17.236], [4.799, 4.798, 17.236], [6.4, 3.196, 18.558], [6.4, 6.401, 18.558], [3.196, 3.196, 18.558], [3.196, 6.401, 18.558], [4.798, 4.798, 19.827], [4.798, 1.594, 19.827], [1.594, 4.798, 19.827], [1.594, 1.594, 19.827]]}, "structure_relaxed_in_r2scan": {"lattice_angstrom": [[6.409, 0.0, 0.0], [0.0, 6.409, 0.0], [1.586, -1.612, 35.919]], "species": ["Si", "Si", "Si", "Si", "Si", "Si", "Si", "Si", "Mo", "Mo", "Mo", "Mo", "P", "P", "P", "P", "B", "B", "B", "B", "P", "P", "P", "P", "B", "B", "B", "B", "P", "P", "P", "P", "B", "B", "B", "B", "P", "P", "P", "P", "B", "B", "B", "B", "P", "P", "P", "P", "B", "B", "B", "B", "P", "P", "P", "P", "B", "B", "B", "B", "P", "P", "P", "P", "B", "B", "B", "B", "P", "P", "P", "P", "B", "B", "B", "B", "P", "P", "P", "P", "B", "B", "B", "B", "P", "P", "P", "P", "Mo", "Mo", "Mo", "Mo", "Si", "Si", "Si", "Si", "Si", "Si", "Si", "Si", "Mo", "Mo", "Mo", "Mo", "Si", "Si", "Si", "Si", "Si", "Si", "Si", "Si", "Mo", "Mo", "Mo", "Mo"], "cartesian_positions_angstrom": [[4.818, 4.808, -14.718], [1.613, 1.603, -14.718], [4.818, 1.603, -14.719], [1.613, 4.808, -14.718], [0.011, 6.41, -13.388], [0.011, 3.205, -13.388], [3.215, 6.41, -13.388], [3.215, 3.205, -13.388], [4.818, 4.807, -12.11], [1.613, 4.807, -12.11], [1.613, 1.603, -12.11], [4.818, 1.603, -12.11], [4.809, 3.204, -10.206], [1.605, 6.409, -10.206], [4.809, 6.409, -10.206], [1.605, 3.204, -10.206], [3.207, 3.205, -9.066], [3.207, 6.409, -9.066], [6.412, 6.409, -9.067], [6.412, 3.204, -9.067], [3.206, 1.602, -7.935], [3.205, 4.807, -7.935], [0.001, 4.807, -7.935], [0.001, 1.602, -7.935], [1.603, 1.602, -6.8], [4.808, 4.806, -6.8], [4.808, 1.603, -6.799], [1.603, 4.807, -6.799], [1.603, 0.0, -5.668], [1.602, 3.204, -5.668], [4.807, -0.0, -5.669], [4.807, 3.205, -5.667], [3.204, 3.205, -4.533], [3.205, 0.0, -4.533], [6.409, 3.205, -4.533], [6.409, 0.0, -4.533], [3.205, 4.807, -3.399], [3.205, 1.602, -3.399], [6.409, 4.807, -3.399], [6.409, 1.602, -3.399], [4.807, 1.602, -2.266], [4.807, 4.807, -2.266], [1.602, 1.602, -2.266], [1.602, 4.807, -2.266], [4.807, 3.205, -1.133], [4.807, 0.0, -1.133], [1.602, 3.205, -1.133], [1.602, 0.0, -1.133], [0.0, 0.0, 0.0], [0.0, 3.205, 0.0], [3.205, 0.0, 0.0], [3.205, 3.205, 0.0], [0.0, 1.602, 1.133], [0.0, 4.807, 1.133], [3.205, 1.602, 1.133], [3.205, 4.807, 1.133], [1.602, 4.807, 2.266], [1.602, 1.602, 2.266], [4.807, 4.807, 2.266], [4.807, 1.602, 2.266], [1.602, 0.0, 3.399], [1.602, 3.205, 3.399], [4.807, 0.0, 3.399], [4.807, 3.205, 3.399], [3.204, 3.204, 4.531], [3.204, -0.001, 4.531], [-0.0, 3.204, 4.531], [-0.0, -0.0, 4.531], [3.204, 4.806, 5.664], [3.204, 1.602, 5.664], [-0.001, 4.806, 5.664], [-0.001, 1.602, 5.664], [4.806, 4.806, 6.794], [4.805, 1.602, 6.794], [1.601, 1.601, 6.794], [1.601, 4.807, 6.794], [4.804, 6.409, 7.928], [1.6, 6.409, 7.928], [1.6, 3.204, 7.927], [4.805, 3.204, 7.927], [3.202, 6.408, 9.057], [6.407, 3.204, 9.056], [6.406, 6.408, 9.057], [3.202, 3.204, 9.056], [6.406, 4.806, 10.193], [6.406, 1.602, 10.193], [3.201, 4.806, 10.193], [3.201, 1.602, 10.193], [4.802, 4.799, 12.093], [4.802, 1.594, 12.093], [1.598, 1.594, 12.093], [1.598, 4.799, 12.093], [3.2, 6.401, 13.369], [3.2, 3.196, 13.369], [6.405, 3.196, 13.369], [6.405, 6.401, 13.369], [4.802, 4.798, 14.696], [4.802, 1.594, 14.696], [1.598, 1.594, 14.696], [1.598, 4.798, 14.696], [6.404, 3.196, 15.989], [6.404, 6.401, 15.989], [3.2, 3.196, 15.989], [3.2, 6.401, 15.989], [1.598, 1.594, 17.27], [1.598, 4.799, 17.27], [4.802, 1.594, 17.27], [4.802, 4.799, 17.27], [6.404, 3.196, 18.624], [6.404, 6.401, 18.623], [3.199, 3.196, 18.624], [3.199, 6.401, 18.624], [4.802, 4.798, 19.907], [4.802, 1.594, 19.907], [1.597, 4.798, 19.907], [1.597, 1.594, 19.907]]}}, {"contact_face": "(112)", "contact_strains_percent": [0.3, 0.1], "area_angstrom2": 41.1, "formula": "B36Mo12P41Si23", "electron_barrier_eV": 1.42, "hole_barrier_eV": 0.53, "interface_energy_J_per_m2": 1.78, "k_mesh": [4, 4, 1], "largest_force_eV_per_angstrom": 0.138, "relaxation_settled": true, "thickest_mixed_layer_angstrom": 0.0, "contact_atoms": 35, "contact_atoms_over_3.6_angstrom_from_the_semiconductors": 19, "structure_from_the_learned_potential": {"lattice_angstrom": [[6.409, 0.0, 0.0], [0.0, 6.409, 0.0], [-0.258, -3.06, 34.063]], "species": ["Si", "Si", "Mo", "Mo", "Si", "Si", "Si", "Si", "Mo", "Mo", "Si", "Si", "P", "P", "P", "P", "B", "B", "B", "B", "P", "P", "P", "P", "B", "B", "B", "B", "P", "P", "P", "P", "B", "B", "B", "B", "P", "P", "P", "P", "B", "B", "B", "B", "P", "P", "P", "P", "B", "B", "B", "B", "P", "P", "P", "P", "B", "B", "B", "B", "P", "P", "P", "P", "B", "B", "B", "B", "P", "P", "P", "P", "B", "B", "B", "B", "P", "P", "P", "P", "B", "B", "B", "B", "P", "P", "P", "P", "P", "Si", "Mo", "Mo", "Si", "Si", "Si", "Si", "Mo", "Mo", "Si", "Si", "Si", "Si", "Mo", "Mo", "Si", "Si", "Si", "Si", "Mo", "Mo", "Si", "Si"], "cartesian_positions_angstrom": [[1.267, 1.835, -14.773], [4.472, 5.041, -14.771], [5.272, 1.035, -14.107], [2.067, 4.239, -14.108], [2.915, 0.211, -13.412], [6.12, 3.416, -13.411], [0.374, 5.856, -12.868], [3.578, 2.652, -12.866], [1.293, 1.739, -12.214], [4.498, 4.944, -12.214], [5.32, 1.501, -11.547], [2.116, 4.706, -11.548], [4.801, 3.333, -10.29], [1.595, 0.128, -10.29], [1.588, 3.061, -10.178], [4.792, 6.265, -10.178], [0.018, 6.372, -9.091], [3.222, 3.167, -9.092], [6.393, 3.245, -9.082], [3.188, 0.04, -9.082], [6.393, 1.602, -7.963], [3.189, 4.806, -7.965], [0.018, 4.809, -7.924], [3.221, 1.604, -7.925], [1.599, 1.609, -6.815], [4.804, 4.813, -6.817], [1.61, 4.802, -6.794], [4.814, 1.598, -6.794], [1.604, 0.003, -5.673], [1.603, 3.202, -5.668], [4.807, -0.003, -5.669], [4.809, 3.209, -5.674], [3.207, 3.203, -4.535], [3.206, 0.002, -4.534], [6.41, 3.207, -4.534], [6.41, -0.001, -4.535], [3.205, 4.807, -3.399], [3.205, 1.602, -3.399], [6.409, 4.807, -3.399], [6.409, 1.602, -3.399], [4.807, 1.602, -2.266], [4.807, 4.807, -2.266], [1.602, 1.602, -2.266], [1.602, 4.807, -2.266], [4.807, 3.205, -1.133], [4.807, 0.0, -1.133], [1.602, 3.205, -1.133], [1.602, 0.0, -1.133], [0.0, 0.0, 0.0], [0.0, 3.205, 0.0], [3.205, 0.0, 0.0], [3.205, 3.205, 0.0], [0.0, 1.602, 1.133], [0.0, 4.807, 1.133], [3.205, 1.602, 1.133], [3.205, 4.807, 1.133], [1.602, 4.807, 2.266], [1.602, 1.602, 2.266], [4.807, 4.807, 2.266], [4.807, 1.602, 2.266], [1.602, 0.0, 3.399], [1.602, 3.205, 3.399], [4.807, 0.0, 3.399], [4.807, 3.205, 3.399], [3.203, 3.206, 4.536], [3.207, 0.0, 4.536], [0.001, 3.204, 4.534], [-0.003, 0.002, 4.535], [3.207, 4.807, 5.672], [3.203, 1.602, 5.672], [-0.005, 4.806, 5.664], [0.0, 1.604, 5.673], [1.594, 4.81, 6.787], [4.804, 1.613, 6.804], [4.811, 4.803, 6.814], [1.604, 1.595, 6.816], [1.6, 3.22, 7.917], [4.808, 0.011, 7.921], [1.597, 6.384, 7.957], [4.805, 3.201, 7.977], [3.24, 6.389, 9.067], [3.153, 3.219, 9.09], [0.048, 3.192, 9.09], [6.368, 0.004, 9.089], [3.049, 1.575, 10.165], [6.278, 4.79, 10.216], [0.117, 1.591, 10.264], [3.349, 4.809, 10.276], [1.546, 5.274, 11.483], [4.702, 2.062, 11.52], [1.694, 1.191, 12.18], [4.882, 4.428, 12.202], [2.591, 3.503, 12.795], [5.784, 0.309, 12.842], [0.173, 2.843, 13.379], [3.397, 6.042, 13.427], [0.992, 5.204, 14.03], [4.197, 1.995, 14.075], [1.793, 1.202, 14.729], [4.996, 4.396, 14.74], [2.575, 3.612, 15.386], [5.781, 0.408, 15.393], [3.384, 5.996, 16.043], [0.185, 2.797, 16.034], [0.999, 5.187, 16.672], [4.206, 1.983, 16.682], [1.792, 1.189, 17.346], [4.998, 4.394, 17.35], [2.606, 3.575, 17.982], [5.81, 0.371, 17.982], [0.221, 2.763, 18.632], [3.424, 5.967, 18.635]]}, "structure_relaxed_in_r2scan": {"lattice_angstrom": [[6.409, 0.0, 0.0], [0.0, 6.409, 0.0], [-0.283, -2.993, 34.041]], "species": ["Si", "Si", "Mo", "Mo", "Si", "Si", "Si", "Si", "Mo", "Mo", "Si", "Si", "P", "P", "P", "P", "B", "B", "B", "B", "P", "P", "P", "P", "B", "B", "B", "B", "P", "P", "P", "P", "B", "B", "B", "B", "P", "P", "P", "P", "B", "B", "B", "B", "P", "P", "P", "P", "B", "B", "B", "B", "P", "P", "P", "P", "B", "B", "B", "B", "P", "P", "P", "P", "B", "B", "B", "B", "P", "P", "P", "P", "B", "B", "B", "B", "P", "P", "P", "P", "B", "B", "B", "B", "P", "P", "P", "P", "P", "Si", "Mo", "Mo", "Si", "Si", "Si", "Si", "Mo", "Mo", "Si", "Si", "Si", "Si", "Mo", "Mo", "Si", "Si", "Si", "Si", "Mo", "Mo", "Si", "Si"], "cartesian_positions_angstrom": [[1.272, 1.83, -14.772], [4.477, 5.035, -14.773], [5.266, 1.025, -14.095], [2.061, 4.23, -14.094], [2.904, 0.21, -13.385], [6.109, 3.416, -13.383], [0.383, 5.848, -12.796], [3.587, 2.643, -12.794], [1.282, 1.766, -12.239], [4.486, 4.972, -12.239], [5.374, 1.484, -11.532], [2.169, 4.69, -11.531], [4.793, 3.339, -10.314], [1.59, 0.135, -10.313], [1.582, 3.062, -10.172], [4.788, 6.265, -10.171], [0.022, 6.373, -9.102], [3.226, 3.168, -9.102], [6.383, 3.241, -9.09], [3.179, 0.037, -9.089], [6.39, 1.602, -7.972], [3.185, 4.806, -7.972], [0.015, 4.808, -7.931], [3.219, 1.604, -7.931], [1.595, 1.611, -6.822], [4.799, 4.815, -6.822], [1.607, 4.798, -6.8], [4.812, 1.594, -6.8], [1.601, 0.003, -5.679], [1.601, 3.201, -5.67], [4.806, -0.003, -5.67], [4.806, 3.208, -5.679], [3.205, 3.202, -4.537], [3.203, 0.002, -4.536], [6.407, 3.207, -4.536], [6.41, -0.003, -4.537], [3.205, 4.807, -3.399], [3.205, 1.602, -3.399], [6.409, 4.807, -3.399], [6.409, 1.602, -3.399], [4.807, 1.602, -2.266], [4.807, 4.807, -2.266], [1.602, 1.602, -2.266], [1.602, 4.807, -2.266], [4.807, 3.205, -1.133], [4.807, 0.0, -1.133], [1.602, 3.205, -1.133], [1.602, 0.0, -1.133], [0.0, 0.0, 0.0], [0.0, 3.205, 0.0], [3.205, 0.0, 0.0], [3.205, 3.205, 0.0], [0.0, 1.602, 1.133], [0.0, 4.807, 1.133], [3.205, 1.602, 1.133], [3.205, 4.807, 1.133], [1.602, 4.807, 2.266], [1.602, 1.602, 2.266], [4.807, 4.807, 2.266], [4.807, 1.602, 2.266], [1.602, 0.0, 3.399], [1.602, 3.205, 3.399], [4.807, 0.0, 3.399], [4.807, 3.205, 3.399], [3.203, 3.203, 4.537], [3.209, -0.001, 4.538], [0.001, 3.202, 4.536], [-0.004, 0.001, 4.537], [3.207, 4.804, 5.676], [3.204, 1.601, 5.675], [-0.005, 4.804, 5.667], [0.001, 1.601, 5.682], [1.592, 4.808, 6.792], [4.8, 1.611, 6.814], [4.813, 4.8, 6.819], [1.609, 1.59, 6.821], [1.603, 3.217, 7.922], [4.806, 0.009, 7.934], [1.597, 6.379, 7.966], [4.81, 3.2, 7.985], [3.232, 6.376, 9.082], [3.153, 3.221, 9.098], [0.055, 3.186, 9.097], [6.371, 0.012, 9.095], [3.061, 1.576, 10.163], [6.29, 4.797, 10.204], [0.129, 1.586, 10.296], [3.34, 4.788, 10.314], [1.524, 5.314, 11.472], [4.694, 2.12, 11.506], [1.734, 1.177, 12.202], [4.918, 4.428, 12.218], [2.625, 3.491, 12.761], [5.799, 0.322, 12.768], [0.189, 2.839, 13.33], [3.426, 6.051, 13.399], [1.021, 5.19, 13.996], [4.222, 1.985, 14.07], [1.816, 1.212, 14.728], [5.022, 4.415, 14.733], [2.586, 3.63, 15.356], [5.796, 0.42, 15.365], [3.401, 6.018, 16.041], [0.203, 2.82, 16.027], [1.011, 5.212, 16.668], [4.215, 2.008, 16.671], [1.786, 1.23, 17.338], [4.99, 4.433, 17.338], [2.596, 3.625, 17.968], [5.801, 0.42, 17.968], [0.206, 2.807, 18.645], [3.41, 6.012, 18.651]]}}], "notes_on_the_results": {"notes": ["in cells 1 and 2 the two interfaces together are rich in the semiconductor's anions, as the search could choose among a face's endings and add atoms; a real contact with fewer to draw on could have another barrier", "at hole barriers under 0.37 eV the Fermi level is inside r²SCAN's own valence band, whose holes may hold the barrier up", "the search could add or remove atoms at the chemical potentials given, as if from a reservoir, and the interface energy includes what that gained; had the two crystals been their only source, with pure elements left over, the same cells would give 2.37 J/m², or less if those elements reacted in turn"]}, "run_times": ["structure search with the learned potential PET-MAD, 3 runs (112 to 155 atoms): 761 to 907 s each on 16 vCPUs (AMD EPYC).", "r²SCAN relaxation in our DFT code, 2 runs (112 to 116 atoms): 40 to 244 s each on 16 vCPUs (AMD EPYC, Intel Xeon).", "r²SCAN single point in our DFT code (116 atoms): 516 s on 16 vCPUs (Intel Xeon).", "r²SCAN single point in our DFT code (112 atoms): 169 s on 16 vCPUs (Intel Xeon)."]}